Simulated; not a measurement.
{"formula": "Ca2BiGaO6", "space_group": "P2_1/c", "property": "point defect", "of": {"defect": "Bi on Ga's site"}, "method": {"name": "DD-RSH-CAM supercell at one k-point, with the atoms held where r²SCAN left them after a search in PBEsol, and corrected for its size", "program": "VASP 6.6.1, with our DFT code for the band gap and the permittivities, and pydefect 0.10.1 for the correction"}, "notes": ["Charges from +2 to 0 were calculated, in a supercell of 80 atoms whose images lie 11.0 Å apart. There, at one mean-value k-point, away from Γ, VASP relaxed ten defect structures with PBEsol, and then, with r²SCAN, the best at each charge that the defect held. A relaxation stops, often at its first step in the second functional, once it is predicted to gain under 4 meV more in the first or 8 meV in the second, and that gain is counted. One that runs out of steps may have up to 50 meV left. The size correction (after Kumagai and Oba) uses a static permittivity of 17 to 24 by axis.", "Only the nearest neighbours are listed, so longer bonds may be left out.", "In our tests on nine oxides of Zn, Cd or main-group metals, DD-RSH-CAM's gap was always wider than the measured one, by 0.7 eV on average. So this gap may be too wide, and levels may lie nearer one edge or both than is given.", "The remaining notes are on the crystal's structure and ground state.", "The gap in r²SCAN is typically 20 to 30% too narrow, by our tests."], "caution": "Some of these results are doubtful; see the notes after them.", "values": {"host_band_gap_eV": 3.61, "stable_charges": [2, 1, 0], "further_charges_may_be_stable": true, "transition_levels": [{"charges": "+2/+1", "above_valence_band_eV": null, "below_conduction_band_eV": null}, {"charges": "+1/0", "above_valence_band_eV": null, "below_conduction_band_eV": null}]}, "structure": {"cell": {"a": 5.487, "b": 5.65, "c": 9.539, "beta": 124.71}, "sites": [["Ca", "4e", 0.2663, 0.0554, 0.7512], ["Bi", "2a", 0, 0, 0], ["Ga", "2d", 0.5, 0, 0.5], ["O", "4e", 0.1553, 0.0369, 0.2575], ["O", "4e", 0.2585, 0.6955, 0.0529], ["O", "4e", 0.3626, 0.2083, 0.0536]], "relaxed_in": "r²SCAN", "starting_structure": "a calculated one from the Alexandria database"}, "ground_state": {"method": "r²SCAN", "program": "our DFT code", "energy_above_hull_meV_per_atom": 8, "magnetic_order": "none"}, "notes_on_the_results": {"notes": ["VASP then ran DD-RSH-CAM on three of the defect's structures and on the perfect cell, with the atoms held. Those are the states that were stable in r²SCAN or might become so, and the hybrid hasn't tested any other charge. The valence-band top is the perfect cell's highest level, moved by r²SCAN's step from its k-point to the true top, and the gap of 3.6 eV is DD-RSH-CAM's by our DFT code. These values leave out spin–orbit coupling, which widens the ground state's gap by 0.02 eV. DD-RSH-CAM's share of exact exchange falls from 100% at short range to 21% at long range, which is the inverse of the crystal's electronic permittivity, and is half way between at 0.3 Å.", "A carrier that is widely spread in r²SCAN isn't shown to be localised in the hybrid. In so small a cell its exchange with itself and the size correction then make its level too deep, so that isn't settled.", "As the Fermi level rises through the gap, the defect's charge goes from +2 to +1, then 0. (+2/+1) isn't settled, and came out 2.98 eV above the valence-band top and 0.63 eV below the conduction-band bottom. (+1/0) isn't settled, and came out 3.00 eV above the valence-band top and 0.61 eV below the conduction-band bottom. No negative state was found to be stable in the gap.", "Counting from the valence-band top, the study from r²SCAN's energies, in HSE06's gap of 2.7 eV, has (+2/+1) at 2.43 eV; (+1/0) at 2.54 eV. That puts (+2/+1) 0.31 eV and (+1/0) 0.20 eV below HSE06's conduction-band bottom.", "At a charge of +2, it has 6 O at 2.08 Å, where Ga had 6 O at 2.00 Å. At a charge of +1, with one unpaired electron and 45% of the atoms' spin on one Bi and six O, it has 6 O at 2.12 Å, where Ga had 6 O at 2.00 Å. At a charge of 0, it has 6 O at 2.17 Å, where Ga had 6 O at 2.00 Å.", "At a charge of +2, DD-RSH-CAM leaves a force of 0.7 eV/Å, net of any in the perfect cell, on an atom, so that state might gain up to some tenths of an eV by relaxing.", "No run was made at a negative charge, since the search stops where PBEsol shows no level of the defect's own for more electrons, so such a state isn't ruled out."], "on_the_method": {"known_error": "This sort of defect wasn't checked systematically, but donors' levels deeper than 0.1 eV were 0.4 eV from measured ones on average, and anion vacancies' 0.2 eV."}}, "run_times": {"this_property": ["Our DFT code, r²SCAN DFPT permittivity and Born charges with their ground state (20 atoms, 75 k-points, further k-points of its own for the field's response): 60 s on 16 vCPUs (Intel Xeon).", "Our DFT code, RPA@r²SCAN dielectric matrix at one q-point with its ground state (20 atoms, 2 k-points, 1,014 empty bands, 150 eV screening cutoff): 28 s on 16 vCPUs (Intel Xeon).", "Our DFT code, DD-RSH-CAM single point (20 atoms, 40 k-points): 1.8 min on 16 vCPUs (Intel Xeon).", "Our DFT code, DD-RSH-CAM's screened stand-in single point with band energies (20 atoms, 40 k-points, bands at 3 k-points): 2.9 min on 16 vCPUs (Intel Xeon).", "Our DFT code, r²SCAN single point (20 atoms, 36 k-points): 17 s on 4 vCPUs (Intel Xeon).", "Our DFT code, HSE06 single point with band energies (20 atoms, 40 k-points, bands at 3 k-points): 2.1 min on 16 vCPUs (Intel Xeon).", "Our DFT code, r²SCAN single point with band energies (20 atoms, 72 k-points, bands at 4 k-points): 31 s on 4 vCPUs (Intel Xeon).", "Our DFT code, r²SCAN DFPT Γ-point phonons, permittivity and Born charges with their ground state (20 atoms, 75 k-points, further k-points of its own for the field's response): 2.8 min on 16 vCPUs (Intel Xeon).", "pydefect, finite-size charge corrections, 9 runs: 2 to 3 s each on 4 vCPUs (AMD EPYC), summing to 20 s.", "Its runs, timed or not, include those on the perfect crystal, and the semilocal search for the defect's structures."]}}